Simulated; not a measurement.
{"formula": "Tl2ZnSnSe4", "space_group": "I-42m", "property": "band gap", "method": {"name": "HSE06, without phonons or spin–orbit coupling, but for the values that name the coupling", "program": "dft", "known_error": "In our tests on 56 compounds of Tl, Pb or Bi, HSE06 without spin–orbit coupling missed the measured gap by 0.5 eV on average, and was usually too wide."}, "notes": ["The change that spin–orbit coupling makes to the gap is from HSE06 made self-consistent with it.", "In our tests on 16 gaps under 4 eV, HSE06 with the coupling was 0.2 eV narrower than measured on average, and it can be 1 eV narrower in an ionic crystal.", "Coordinates of k are in the reciprocal axes of the conventional cell."], "structure": {"cell": {"a": 8.052, "c": 6.609}, "sites": [["Tl", "4c", 0, 0.5, 0], ["Zn", "2a", 0, 0, 0], ["Sn", "2b", 0, 0, 0.5], ["Se", "8i", 0.1679, 0.1679, 0.2448]], "relaxed_in": "r²SCAN+rVV10", "starting_structure": "a calculated one, made by putting other elements into a structure from the Materials Project or the Crystallography Open Database and relaxing it with the learned potential PET-OMat"}, "values": {"band_gap_eV": 0.96, "gap_type": "direct", "valence_top_at": "zone-boundary point k = (1, 0, 0)", "conduction_bottom_at": "zone-boundary point k = (1, 0, 0)", "least_direct_gap_eV": 0.96, "band_gap_with_spin_orbit_eV": 0.76, "least_direct_gap_with_spin_orbit_eV": 0.76}, "ground_state": {"method": "r²SCAN+rVV10", "program": "dft", "energy_above_hull_meV_per_atom": 0, "band_gap_eV": 0.78, "band_gap_with_spin_orbit_eV": 0.57, "magnetic_order": "none"}, "run_times": {"this_property": ["HSE06 single point with band energies, 2 runs (8 atoms): 11 s (3×3×3 k-mesh, bands at 1 k-point) and 38 s (4×4×4 k-mesh, bands at 2 k-points) on 16 vCPUs (Intel Xeon).", "HSE06+SOC single point with band energies (8 atoms, 3×3×3 k-mesh, bands at 1 k-point): 57 s on 16 vCPUs (Intel Xeon).", "Together these used 28 vCPU-minutes."]}}